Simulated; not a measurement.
{"formula": "FeCo4Al5", "space_group": "P4/mmm", "property": "magnetic ordering temperature, exchange couplings and magnons", "method": {"name": "r²SCAN linear response, with a classical Monte Carlo", "program": "The DFT code and UppASD 6.0.2"}, "notes": ["The spins are turned slightly, with all the electrons free to relax, and the energy is mapped on E = −Σ J e·e over pairs of unit vectors, so a positive J favours parallel spins.", "The model leaves out anisotropy, which can hold a collinear order against a small gain.", "The Curie–Weiss temperature is much rougher than an ordering temperature, and can have the wrong sign where couplings compete.", "A coupling's neighbours are the number of such pairs that an atom of its first site has, on average.", "An element's sites are numbered as they come in the structure.", "The remaining notes are on the crystal's structure and ground state.", "r²SCAN puts the magnetic metals Cr, Fe and Co too low in energy beside many of their compounds, so one that has been made can seem unstable, most of all where that element is among its competing phases.", "r²SCAN can give a metal moments that are too large, or that the real one lacks, and can choose the wrong order."], "caution": "Some of these results are doubtful; see the notes after them.", "values": {"neel_temperature_K": null, "mean_field_temperature_K": null, "curie_weiss_temperature_K": 4630, "model_keeps_the_order": false, "magnon_bandwidth_meV": null, "mean_spins_with_what_they_induce_μB": {"Fe": 2.16, "Co1": 0.48, "Co2": 0.4}, "chief_couplings": [{"pair": "Fe–Fe", "distance_Å": 2.8, "neighbours": 4, "spins": "opposed", "J_meV": 99.5}, {"pair": "Fe–Fe", "distance_Å": 3.96, "neighbours": 4, "spins": "parallel", "J_meV": 85.6}, {"pair": "Fe–Fe", "distance_Å": 5.6, "neighbours": 4, "spins": "parallel", "J_meV": 32.8}, {"pair": "Fe–Fe", "distance_Å": 6.26, "neighbours": 8, "spins": "opposed", "J_meV": 31.0}, {"pair": "Fe–Fe", "distance_Å": 7.92, "neighbours": 4, "spins": "parallel", "J_meV": 12.1}, {"pair": "Co1–Co1", "distance_Å": 2.8, "neighbours": 4, "spins": "opposed", "J_meV": -2.6}, {"pair": "Co2–Co2", "distance_Å": 2.8, "neighbours": 4, "spins": "opposed", "J_meV": -4.3}, {"pair": "Co2–Co2", "distance_Å": 2.89, "neighbours": 1, "spins": "parallel", "J_meV": -2.5}, {"pair": "Co1–Co2", "distance_Å": 2.89, "neighbours": 1, "spins": "parallel", "J_meV": -1.2}, {"pair": "Co1–Co2", "distance_Å": 4.03, "neighbours": 4, "spins": "opposed", "J_meV": -7.3}, {"pair": "Fe–Co1", "distance_Å": 3.07, "neighbours": 2, "spins": "parallel", "J_meV": 16.7}]}, "structure": {"cell": {"a": 2.799, "c": 14.821}, "sites": [["Fe", "1a", 0, 0, 0], ["Co", "2g", 0, 0, 0.2074], ["Co", "2g", 0, 0, 0.4026], ["Al", "1d", 0.5, 0.5, 0.5], ["Al", "2h", 0.5, 0.5, 0.1091], ["Al", "2h", 0.5, 0.5, 0.3045]], "relaxed_in": "r²SCAN", "starting_structure": "a calculated one from the Open Quantum Materials Database"}, "ground_state": {"method": "r²SCAN", "program": "dft", "energy_above_hull_meV_per_atom": 7, "magnetic_order": "antiferromagnetic"}, "notes_on_the_results": {"notes": ["The state that began with all its spins parallel has moments of quite other sizes and reversed spins on Co1, and lies 19 meV per spin above this order in r²SCAN, which is far more than spins in those directions do in the model. So its spins don't follow the model, and none of these values can be relied on.", "In this calculation it is a metal.", "All of one atom's couplings add up to: Fe +2.02, Co1 +85.2, Co2 +74.9 meV. In such a sum each counts as positive where it favours this order. The model fades them out between 12 and 24 Å, and each sum is of the faded ones, though the chief couplings are given whole. Couplings that aren't listed change these sums markedly. In the model, parallel spins lie 106 meV per spin below this order, with the structure held.", "Cooled in UppASD, the model ends in another collinear order, 170 meV per spin below this order. That gain is 84.4% of the cooled state's energy. In that state the Fe–Fe pairs at 2.80 Å that are opposed in this order have a mean cosine of +1.00, and the Fe–Fe pairs at 6.26 Å that are opposed in this order have a mean cosine of +1.00.", "In a classical Monte Carlo (UppASD) the cooled state orders at 4740 K, against 5740 K in mean field. Since that state isn't the collinear order that was calculated, neither of its temperatures is given as a value. Couplings from small turns may not hold so far from the calculated order, so they suggest only that turning some spins would lower it. Pairs with the small moments of Co1 and Co2 carry 43% of the couplings. Such moments change their size as they turn, which the model leaves out, so the temperatures are rough.", "The response is on a k-mesh of 400 points, with a smearing of 0.1 eV.", "A metal's distant couplings converge slowly. In our test on 142 metals of up to 16 atoms, by the force theorem, a k-mesh 1.5 times as fine, with the couplings faded out by 36 Å, changed the mean-field temperature by a median 1%. It changed those stiffnesses and magnon speeds that we would give as values by a median 3%, and one in ten by over 14%, and it reversed the order's stability against small turns in 9 of the metals."]}, "run_times": {"this_property": ["r²SCAN single point (20 atoms, 64 k-points, spin-polarised, light settings): 13 s on 4 vCPUs (AMD EPYC).", "r²SCAN single point with exchange couplings (20 atoms, 400 k-points, spin-polarised): 18 min on 16 vCPUs (Intel Xeon).", "UppASD, classical Heisenberg Monte Carlo temperature scan with the model's ground state (10 spins and 12,424 couplings per cell, supercells of some thousands of spins): 31 min on 4 vCPUs (AMD EPYC).", "Together these used 6.9 vCPU-hours."]}}